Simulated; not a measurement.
{"formula": "NaHoP4O12", "space_group": "P2_1/c", "property": "Bader charges", "method": {"name": "r²SCAN, with Bader's analysis of the density", "program": "our DFT code", "known_error": "In our tests on ten compounds of lanthanides with 4f in the core, our DFT code's charge on the lanthanide was 0.03 to 0.08 e higher than VASP's, and no other element's differed by more."}, "notes": ["Sites are numbered by element in the order of the structure's list, and are given only where an element's atoms differ by 0.05 e or more.", "A Bader charge is not an oxidation state: in a salt it's usually smaller, and in an alloy it also counts how the atoms share the space.", "Our own script averages the atoms' charges, and gives any maximum of the density on a bond between two like atoms of a non-metal or metalloid to those atoms.", "The remaining notes are on the crystal's structure and ground state.", "Ho is calculated as trivalent, with its 4f electrons held in the core, so their moment and levels are left out. Its PAW file is pslibrary's, regenerated with an added f projector that was set by agreement with VASP.", "The gap in r²SCAN is usually too narrow, but the 4f levels that are left out, above all Pr's and Tb's, can really lie inside a wide gap, and make the real one narrower still."], "values": {"mean_charges_e": {"Na": 0.91, "Ho": 2.38, "P": 3.88, "O": -1.57}, "charges_of_unlike_sites_e": {"O1": -1.61, "O2": -1.61, "O3": -1.55, "O4": -1.55, "O5": -1.56, "O6": -1.55, "O7": -1.61, "O8": -1.55, "O9": -1.56, "O10": -1.6, "O11": -1.54, "O12": -1.55}, "mean_basin_volumes_Å3": {"Na": 8.9, "Ho": 12.8, "P": 2.8, "O": 15.6}}, "structure": {"cell": {"a": 7.151, "b": 12.991, "c": 11.957, "beta": 126.04}, "sites": [["Na", "4e", 0.0615, 0.2228, 0.0617], ["Ho", "4e", 0.4636, 0.2189, 0.9766], ["P", "4e", 0.0054, 0.6035, 0.2558], ["P", "4e", 0.1117, 0.6152, 0.7368], ["P", "4e", 0.3455, 0.6291, 0.1969], ["P", "4e", 0.4336, 0.0915, 0.7017], ["O", "4e", 0.0741, 0.5123, 0.792], ["O", "4e", 0.0937, 0.6279, 0.1636], ["O", "4e", 0.1017, 0.1491, 0.8973], ["O", "4e", 0.1936, 0.6109, 0.4071], ["O", "4e", 0.2057, 0.1676, 0.2973], ["O", "4e", 0.2225, 0.689, 0.8538], ["O", "4e", 0.2906, 0.5807, 0.7049], ["O", "4e", 0.3334, 0.7125, 0.1075], ["O", "4e", 0.3474, 0.1637, 0.584], ["O", "4e", 0.3531, 0.5214, 0.1352], ["O", "4e", 0.366, 0.1114, 0.7962], ["O", "4e", 0.4758, 0.1327, 0.151]], "relaxed_in": "r²SCAN", "starting_structure": "a calculated one from the Materials Project"}, "ground_state": {"method": "r²SCAN", "program": "our DFT code", "energy_above_hull_meV_per_atom": 0, "magnetic_order_without_4f_moments": "none"}, "run_times": {"this_property": ["Our DFT code, r²SCAN single point with Bader charges (72 atoms, 48 k-points): 93 s on 16 vCPUs (Intel Xeon)."]}}